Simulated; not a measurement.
{"formula": "Hf3Ti2Al", "space_group": "Cmmm", "property": "orbital make-up of the electronic states", "method": {"name": "r²SCAN, with Löwdin's projections of the states", "program": "our DFT code", "known_error": "In our tests on 61 crystals, our DFT code and VASP agreed within 0.05 eV on a centre and 1 point on a share nine times in ten, but another choice of orbitals often changes a share by 10 to 60% of itself, and typically moves a centre by 0.1 eV, or by 0.3 for an early metal's d and 0.7 for a metal's p."}, "notes": ["Our DFT code projects the states on free atoms' orbitals, made orthogonal by Löwdin's method, and our own script averages over energy, so counts and shares are approximate.", "A shell's centre is the mean energy of the middle 80% of its filled states, over all its element's atoms, and its marks are the means around their 10% and 90% points. Its count includes its share of the bonds, so a formally empty shell has one too.", "Energies are from the Fermi level, and states are counted down to −17 eV. A shell may have gaps between its marks, so its centre is a mean and needn't be a level. Weight in a distant band can pull a mark far out, and the centre too.", "Densities of states are of both spins, and are converged to about 5%, except beside narrow peaks and in dips. Those at the Fermi level are averaged over about 0.1 eV, so beside a steep edge they take in its tail.", "The rest of the states lies in shells that aren't named, such as most elements' outer s, or in no orbital, as between the atoms. Most metals' empty p shells aren't projected on, so their neighbours' counts and shares take in part of that weight.", "These states are calculated without spin–orbit coupling, which would split Hf 5d.", "The remaining notes are on the crystal's structure and ground state.", "r²SCAN can give a metal moments that are too large, or that the real one lacks, and can choose the wrong order."], "values": {"filled_shells": {"Hf 5d": {"electrons_per_atom": 3.1, "centre_eV": -1.54, "lower_mark_eV": -3.6, "upper_mark_eV": -0.3}, "Ti 3d": {"electrons_per_atom": 2.8, "centre_eV": -1.13, "lower_mark_eV": -2.7, "upper_mark_eV": -0.2}, "Al 3p": {"electrons_per_atom": 2.5, "centre_eV": -2.39, "lower_mark_eV": -4.8, "upper_mark_eV": -0.6}}, "states_at_the_fermi_level_per_eV_per_atom": 0.79, "mean_states_per_eV_per_atom_in_ranges_from_the_fermi_level": {"−1.5 to 0 eV": 1.16, "−0.3 to 0 eV": 1.19, "0 to 0.3 eV": 0.58, "0 to 1.5 eV": 0.91}, "shares_at_the_fermi_level_percent": {"Hf 5d": 47, "Ti 3d": 35, "Al 3p": 7, "the rest": 11}, "states_at_the_fermi_level_per_eV_per_atom_of_its_element": {"Hf 5d": 0.74, "Ti 3d": 0.82, "Al 3p": 0.32}}, "structure": {"cell": {"a": 4.451, "b": 13.711, "c": 3.863}, "sites": [["Hf", "2a", 0, 0, 0], ["Hf", "4i", 0, 0.3353, 0], ["Ti", "4j", 0, 0.171, 0.5], ["Al", "2c", 0.5, 0, 0.5]], "relaxed_in": "r²SCAN", "starting_structure": "a calculated one from the Alexandria database"}, "ground_state": {"method": "r²SCAN", "program": "our DFT code", "energy_above_hull_meV_per_atom": 59, "magnetic_order": "antiferromagnetic"}, "notes_on_the_results": {"notes": ["Within 1.5 eV of the Fermi level the density of states, per eV and atom and averaged over about 0.1 eV, is highest (1.43) at −0.65 eV. It stays above half of that from −2.23 to +0.03 eV, which reaches beyond those 1.5 eV. Within 1.5 eV of the Fermi level it is lowest (0.56) at +0.20 eV."]}, "run_times": {"this_property": ["Our DFT code, r²SCAN single point with density of states (12 atoms, 9×9×9 k-mesh, 16×16×16 k-mesh for the density of states, spin-polarised): 8.9 min on 16 vCPUs (Intel Xeon)."]}}